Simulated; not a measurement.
{"formula": "C2O2Cl2", "space_group": "Pbca", "property": "relaxed structure and formation energy", "method": {"name": "r²SCAN+rVV10", "program": "dft", "known_error": "On crystals of molecules or chains in our tests, it missed measured formation enthalpies by 0.07 eV per atom and volumes by 3% on average. Its competing phases and elements may have used any of our builds. Put on one zero, their energies agreed within 0.13 meV per atom in nine of ten, but about one magnetic run in fifty ended in another state."}, "notes": ["A learned potential took the relaxation's first steps, and DFT finished it. No distortion of lower symmetry was looked for, except any that an order of spins or orbitals brings, so the crystal may be unstable against one.", "The hull is built from a list of measured and predicted phases of these elements, in the same method. Most of those were relaxed by a learned potential and then loosely by DFT, which in a few left the potential's cell as it was.", "The cohesive energy is relative to free atoms, and not to free molecules.", "The formation energy is relative to graphite, O₂ molecules and Cl₂ molecules.", "Our list of phases has no other structure of this formula, so none was compared.", "In a crystal of molecules, the gap in r²SCAN+rVV10 was typically 35 to 45% narrower than by G₀W₀ in our tests."], "values": {"formation_energy_eV_per_atom": -0.659, "energy_above_hull_meV_per_atom": 167, "cohesive_energy_eV_per_atom": 4.62, "band_gap_eV": 2.97, "gap_is_direct": true, "least_direct_gap_eV": 2.97, "density_g_per_cm3": 2.02, "volume_Å3_per_atom": 17.37, "magnetic_order": "none", "dimensions_of_bonding": 0, "is_polar": false, "nearest_neighbours_Å": {"C–O": 1.19, "C–Cl": 1.74}, "neighbours": {"C": "1 O at 1.19 Å, 1 C at 1.55 Å (O–C–C 125°) and 1 Cl at 1.74 Å", "O": "1 C at 1.19 Å", "Cl": "1 C at 1.74 Å"}, "lowest_mixture_of_other_formulas": [{"formula": "CO2", "space_group": "Pa-3", "share_of_atoms": 0.5, "formation_energy_eV_per_atom": -1.384, "structure_is_from": "the Materials Project"}, {"formula": "C2Cl6", "space_group": "Pnma", "share_of_atoms": 0.444, "formation_energy_eV_per_atom": -0.301, "structure_is_from": "the Materials Project"}, {"formula": "C", "share_of_atoms": 0.056}], "energy_above_that_mixture_meV_per_atom": 167}, "structure": {"cell": {"a": 6.029, "b": 5.856, "c": 11.811}, "sites": [["C", "8c", 0.0213, 0.0684, 0.055], ["O", "8c", 0.1183, 0.2445, 0.0593], ["Cl", "8c", 0.0902, 0.0688, 0.8277]], "relaxed_in": "r²SCAN+rVV10", "before_relaxation": {"source": "a calculated one from the Materials Cloud three-dimensional crystals database, as copied in the data set Massive Atomic Diversity", "space_group": "Pbca", "cell": {"a": 6.241, "b": 6.272, "c": 12.122}, "sites": [["C", "8c", 0.0286, 0.0621, 0.0531], ["O", "8c", 0.1442, 0.2137, 0.0562], ["Cl", "8c", 0.0962, 0.047, 0.8318]]}}, "notes_on_the_results": {"notes": ["The strongest bonds, judged by their lengths, form separate C₂O₂Cl₂ groups, and the shortest contact between those is C–O at 2.88 Å.", "No moments survive from a start with parallel spins.", "The band gap is direct, at Γ."]}, "run_times": {"relaxation_and_ground_state": ["The learned potential PET-MAD, first guess at the structure, which DFT may not use (24 atoms): 19 s on 4 vCPUs (AMD EPYC).", "r²SCAN+rVV10 single point (24 atoms, 18 k-points, spin-polarised): 13 s on 4 vCPUs (AMD EPYC).", "r²SCAN+rVV10 relaxation, 3 runs (24 atoms): from 6 s (24 k-points, 2 steps) to 19 s (18 k-points, 14 steps) on 16 vCPUs (AMD EPYC), summing to 36 s.", "r²SCAN+rVV10 single point with band energies (24 atoms, 24 k-points, bands at 56 k-points): 10 s on 16 vCPUs (AMD EPYC).", "r²SCAN+rVV10 single point with band energies (24 atoms, 24 k-points, bands at 4 k-points): 8 s on 4 vCPUs (AMD EPYC).", "Together these used 15 vCPU-minutes."]}}